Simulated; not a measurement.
{"formula": "AgCrP2S6", "space_group": "P2/c", "property": "dielectric response", "method": {"name": "r²SCAN+rVV10 finite displacements for the vibrations and the Born charges, by forces and Berry phases, and PBEsol+U (U = 2.8 eV on Cr) perturbation theory for the electronic permittivity, at 0 K, in its magnetic order", "program": "dft", "known_error": "In our tests on magnetic insulators, nearly all with a U, PBEsol's electronic permittivity on its own structures was typically 17% above the measured one (17 crystals, whose mean errors ran from 5 to 40%), and in CrN, where it stood in as it does here, both permittivities were about 35% above those of one measured film, but no tested crystal was made of layers or chains."}, "notes": ["The indices and the reflectance, at normal incidence, hold well below the gap and above the vibrations, and the polarisability is by Clausius and Mossotti's relation. A single permittivity is a mean over directions, and the single index and the reflectance follow from the mean electronic permittivity. The principal indices are listed lowest first, and the birefringence is their spread.", "Tensors have x along a and y in the plane of a and b, and a Born tensor is that of the atom at its site's listed position, with a row for each direction of the field. An element's sites are numbered in the structure's order.", "The listed frequencies are harmonic, at Γ and transverse, with each degenerate set given once. Stability away from Γ wasn't calculated.", "The remaining notes are on the crystal's structure and ground state.", "Without a U, the gap in r²SCAN+rVV10 of a compound with moments on an open d shell can be several times too narrow.", "r²SCAN+rVV10 can choose the wrong magnetic order, or give one to a crystal that really has none."], "caution": "Some of these results are doubtful; see the notes after them.", "values": {"static_permittivity": 11.7, "electronic_permittivity": 8.59, "ionic_permittivity": 3.14, "refractive_index": 2.93, "principal_refractive_indices": [2.278, 3.175, 3.239], "birefringence": 0.961, "reflectance_below_the_gap": 0.241, "electronic_polarisability_Å3_per_formula_unit": 34.7, "static_permittivity_tensor": [[6.4, 0, -2.88], [0, 13.2, 0], [-2.88, 0, 15.6]], "electronic_permittivity_tensor": [[5.53, 0, -1.3], [0, 10.1, 0], [-1.3, 0, 10.1]], "born_charges_e": [{"site": "Ag", "mean": 1.3, "tensor": [[0.84, 0, -0.21], [0, 1.8, 0], [-0.27, 0, 1.27]]}, {"site": "Cr", "mean": 1.54, "tensor": [[0.8, 0, -0.2], [0, 1.6, 0], [0, 0, 2.22]]}, {"site": "P", "mean": 2.24, "tensor": [[0.83, -0.62, -0.56], [-0.56, 2.97, -0.9], [-0.66, -0.22, 2.91]]}, {"site": "S1", "mean": -1.06, "tensor": [[-0.55, 0.23, 0.31], [0.45, -1.25, 0.09], [0.58, -0.05, -1.38]]}, {"site": "S2", "mean": -1.23, "tensor": [[-0.54, -0.03, 0.38], [0.12, -1.17, 0.6], [0.19, 0.61, -1.97]]}, {"site": "S3", "mean": -1.37, "tensor": [[-0.56, 0.12, 0.07], [0.23, -2.26, 0.8], [0.03, 0.61, -1.3]]}], "infrared_active_frequencies_cm-1": [38, 49, 78, 121, 122, 136, 160, 181, 193, 213, 215, 219, 235, 235, 260, 271, 285, 314, 324, 350, 371, 416, 505, 536, 572, 626, 641], "permittivity_that_each_adds": [1.27, 0.05, 0.47, 0.04, 0.01, 0.02, 0.15, 0.0, 0.15, 0.0, 0.1, 0.0, 0.04, 0.03, 0.0, 0.01, 0.03, 0.17, 0.08, 0.04, 0.02, 0.01, 0.05, 0.15, 0.0, 0.09, 0.17], "other_optical_frequencies_cm-1": [30, 38, 56, 74, 99, 111, 145, 156, 157, 162, 168, 190, 199, 204, 212, 221, 230, 267, 290, 290, 306, 308, 323, 373, 424, 504, 533, 565, 628, 659], "highest_polar_longitudinal_frequency_cm-1": 658}, "measured": ["Measured: highest zone-centre phonon 654.3 cm⁻¹ (300 K, Raman scattering).", "Measured: highest zone-centre phonon 656.8 cm⁻¹ (Raman scattering)."], "structure": {"cell": {"a": 6.763, "b": 10.6, "c": 5.877, "beta": 105.81}, "sites": [["Ag", "2e", 0, 0.0626, 0.25], ["Cr", "2e", 0, 0.4217, 0.25], ["P", "4g", 0.1695, 0.2536, 0.797], ["S", "4g", 0.2282, 0.4232, 0.9913], ["S", "4g", 0.2375, 0.2696, 0.4824], ["S", "4g", 0.2847, 0.1033, 0.9817]], "relaxed_in": "r²SCAN+rVV10", "starting_structure": "a measured one from the Crystallography Open Database"}, "ground_state": {"method": "r²SCAN+rVV10", "program": "dft", "energy_above_hull_meV_per_atom": 0, "magnetic_order": "antiferromagnetic"}, "notes_on_the_results": {"notes": ["Perturbation theory here doesn't take r²SCAN with spin, so the electronic permittivity is PBEsol+U's, on the same structure. HSE06 gave no electronic permittivity. The response to a field didn't converge with the k-points of our usual mesh, and no finer one was run. So PBEsol stood in for HSE06, with a U of 2.8 eV on Cr. In our tests PBEsol+U's value was 8 to 34% above HSE06's in seven magnets, and 81% in one with a narrow gap, so it doesn't compare well with another crystal's in HSE06.", "Light that passes straight through the layers has indices of 3.175 and 3.238, which differ by 0.063.", "For a field straight across the layers the static permittivity is 5.57. Of the 3.14 that the ions add to the mean permittivity, 1.27 comes from the vibration at 38 cm⁻¹ (kinetic energy 73% Ag and 16% S) and 0.47 from that at 78 cm⁻¹ (70% Ag and 18% S). The polar vibrations' mean frequency, weighted by what each adds and taken over inverse squares, is 56 cm⁻¹.", "The lowest optical vibration's kinetic energy is 67% Ag and 25% S, and the highest one's 62% P and 38% S.", "With so narrow a gap the electronic permittivity can be far off.", "The structure's symmetry forbids piezoelectricity.", "For comparison, the crystal was relaxed again and calculated wholly in PBEsol, with a U of 2.8 eV on Cr, without dispersion forces. Its volume there is 1.3% larger. That gives a mean electronic permittivity of 8.72 and a static one of 11.8, with the lowest vibration at 20 cm⁻¹. That relaxation, and any run in PBEsol with phonons or Berry phases, count in this record's times, but not in its values."]}, "run_times": {"this_property": ["r²SCAN+rVV10 finite-difference Γ-point phonons with their ground state (40 atoms, 20 k-points, spin-polarised): 83 min on 16 vCPUs (AMD EPYC).", "r²SCAN+rVV10 single point with Berry-phase polarisation, 31 runs (40 atoms, 50 k-points, spin-polarised): 4.3 to 14 min each on 16 vCPUs, summing to 4.3 h.", "HSE06 single point (40 atoms, 9 k-points, spin-polarised): 68 s on 16 vCPUs (Intel Xeon).", "HSE06 DFPT permittivity and Born charges with their ground state (40 atoms, 9 k-points, spin-polarised): 72 min on 32 vCPUs (AMD EPYC).", "PBEsol+U single point (40 atoms, 12 k-points, spin-polarised): 29 s on 4 vCPUs (AMD EPYC).", "PBEsol+U single point (40 atoms, 48 k-points, spin-polarised): 31 s on 16 vCPUs (AMD EPYC).", "PBEsol+U single point with band energies, 6 runs (40 atoms, 48 k-points, spin-polarised): from 44 s (bands at 11 k-points) to 1.9 min (bands at 65 k-points) on 16 vCPUs, summing to 7.2 min.", "PBEsol+U DFPT permittivity and Born charges with their ground state (40 atoms, 9 k-points, spin-polarised): 5.1 min on 16 vCPUs (AMD EPYC).", "PBEsol+U DFPT permittivity and Born charges with their ground state (40 atoms, 30 k-points, spin-polarised): 76 min on 32 vCPUs (Intel Xeon).", "PBEsol+U relaxation, 2 runs (40 atoms, spin-polarised): 30 s (48 k-points, 2 steps) and 34 s (12 k-points, 10 steps) on 16 vCPUs (AMD EPYC).", "PBEsol+U DFPT Γ-point phonons, permittivity and Born charges with their ground state (40 atoms, 30 k-points, spin-polarised): 94 min on 32 vCPUs (AMD EPYC).", "Together these used 224 vCPU-hours."]}}